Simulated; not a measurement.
{"material": "HfIr3", "structure_type": "space group Pm-3m", "space_group": "Pm-3m (221)", "method": "Plane-wave PAW DFT, on a perfect, fully ordered crystal. r²SCAN, PBEsol and RPBE each relaxed it at 0 K within its space group, and searched its primitive cell for a lower electronic or magnetic state. Each keeps its own lattice. The main method is r²SCAN, whose lattice and moments any further method takes, with no such search. Spin–orbit coupling is left out unless it's named. The linearised Boltzmann equation was solved with harmonic phonons and their couplings from density-functional perturbation theory. It leaves out thermal expansion, anharmonicity, defects, and scattering by other electrons or by spins. A mean resistivity is that of the mean conductivity. A mean free path is the Fermi surface's ρλ over the resistivity, unless it's weighted by the current.", "lab_check": "This method missed its lab check. At room temperature the main method differed from the measured phonon-limited resistivities of 10 compounds by a factor of 1.6 on average (7 too low). Studies of one compound can differ by 70%. It differed from 16 less certain values, most of which include defects' resistance, by a factor of 1.9 on average (15 too low).", "conventional_cell_by_method": {"r²SCAN": {"a_A": 3.9425}, "PBEsol": {"a_A": 3.9237}, "RPBE": {"a_A": 3.9875}}, "primitive_cell_in_r²SCAN": {"vectors_A": [[3.9425, 0.0, 0.0], [0.0, 3.9425, 0.0], [0.0, 0.0, 3.9425]], "fractional_sites": [["Hf", 0.0, 0.0, 0.0], ["Ir", 0.0, 0.5, 0.5], ["Ir", 0.5, 0.0, 0.5], ["Ir", 0.5, 0.5, 0.0]]}, "by_method": {"r²SCAN": {"resistivity_uohm_cm": {"295 K": 10.5, "373 K": 13.5, "673 K": 24.6}, "at_295_K": {"mean_free_path_nm": 8.02, "current_weighted_mean_free_path_nm": 10.2}, "on_the_0_K_Fermi_surface": {"electron_phonon_coupling": 0.354, "transport_coupling": 0.37, "log_mean_phonon_meV": 16.3, "squared_plasma_energy_eV2": 36.1}}, "PBEsol": {"resistivity_uohm_cm": {"295 K": 10.6, "373 K": 13.4, "673 K": 23.8}, "at_295_K": {"mean_free_path_nm": 7.36, "current_weighted_mean_free_path_nm": 9.66}, "on_the_0_K_Fermi_surface": {"electron_phonon_coupling": 0.386, "transport_coupling": 0.396, "log_mean_phonon_meV": 15.3, "squared_plasma_energy_eV2": 36.7}}, "RPBE": {"resistivity_uohm_cm": {"295 K": 12.5, "373 K": 15.7, "673 K": 28.1}, "at_295_K": {"mean_free_path_nm": 6.6, "current_weighted_mean_free_path_nm": 8.6}, "on_the_0_K_Fermi_surface": {"electron_phonon_coupling": 0.414, "transport_coupling": 0.436, "log_mean_phonon_meV": 14.1, "squared_plasma_energy_eV2": 32.8}}, "r²SCAN with spin–orbit coupling": {"resistivity_uohm_cm": {"295 K": 13.1, "373 K": 16.8, "673 K": 30.7}, "at_295_K": {"mean_free_path_nm": 6.83, "current_weighted_mean_free_path_nm": 8.43}, "on_the_0_K_Fermi_surface": {"electron_phonon_coupling": 0.342, "transport_coupling": 0.339, "log_mean_phonon_meV": 16.4, "squared_plasma_energy_eV2": 29.2}}}, "mean_resistivity_at_295_K": {"range_across_methods_as_percent_of_their_mean": 23.0, "over_copper's_in_the_same_functional": {"r²SCAN": 6.34, "PBEsol": 6.55, "RPBE": 6.68, "r²SCAN with spin–orbit coupling": 7.93}}, "convergence_in_r²SCAN_at_295_K": {"meshes": {"electrons": [16, 16, 16], "phonons": [4, 4, 4], "scattering": [16, 16, 16]}, "compared_with": "only a scattering mesh of half the divisions", "largest_change_of_the_resistivity_along_an_axis_percent": 0.0}, "run_times": ["r²SCAN relaxation of the crystal, with a search for lower electronic states, in the DFT code (4 atoms): 28 s on 32 vCPUs (AMD EPYC).", "PBEsol relaxation of the crystal, with a search for lower electronic states, in the DFT code (4 atoms): 33 s on 32 vCPUs (Intel Xeon).", "RPBE relaxation of the crystal, with a search for lower electronic states, in the DFT code (4 atoms): 40 s on 32 vCPUs (Intel Xeon).", "r²SCAN phonons and phonon-limited resistivity, in the DFT code, 2 runs (4 atoms): 494 to 1,093 s each on 32 vCPUs (AMD EPYC, AMD EPYC 9755).", "PBEsol phonons and phonon-limited resistivity, in the DFT code, 2 runs (4 atoms): 490 to 590 s each on 32 vCPUs (AMD EPYC 9755).", "RPBE phonons and phonon-limited resistivity, in the DFT code, 2 runs (4 atoms): 544 to 760 s each on 32 vCPUs (AMD EPYC 9755, Intel Xeon).", "r²SCAN with spin–orbit coupling phonons and phonon-limited resistivity, in the DFT code, 2 runs (4 atoms): 2,232 to 5,042 s each on 32 vCPUs (AMD EPYC 9755, Intel Xeon)."]}